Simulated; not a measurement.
{"formula": "Pt5Au3", "space_group": "Cmmm", "property": "optical response and colour of a metal", "method": {"name": "r²SCAN", "program": "dft", "known_error": "In our tests on 21 metals, its reflectance near 633 nm missed the measured one by 4 percentage points in the median, but by 19 to 28 in copper, TiN and AuAl₂, and in an earlier test by 38 in VN."}, "notes": ["The spectrum is that of independent particles, without local fields or spin–orbit coupling. The free electrons' damping isn't calculated, but taken as 0.1 eV. The transitions between bands are smeared by 0.1 eV, and their lifetimes, which would smooth peaks and dips, are left out.", "A reflectance is a flat surface's at normal incidence, and the colour is that of its mirror reflection in daylight. They and ε are means over polarisations. The film is free-standing and has that mean ε, and the sunlight is AM1.5G. The sphere is far smaller than the wavelength, and a value for a range is a mean over photon energy.", "r²SCAN puts the filled d bands of Au too high, so any transitions from them begin too low, in a true metal by some tenths of an eV.", "The lowest plasmon is taken as the first energy at which ε₁ rises through zero with an ε₂ under 2, or under 5 if that zero is sharp."], "values": {"unscreened_plasma_energy_of_free_electrons_eV": 5.74, "least_unscreened_plasma_energy_over_polarisations_eV": 5.59, "polarisation_of_plasmon_and_onset": "none, as they are those of the mean ε", "lowest_plasmon_eV": null, "interband_onset_eV": null, "reflectance_percent": {"450 nm": 61, "550 nm": 70, "633 nm": 71, "650 nm": 72}, "permittivity_at_633_nm": {"ε1": -16, "ε2": 20}, "interband_ε2": {"0.5 eV": 120, "0.75 eV": 61, "1 eV": 41, "1.25 eV": 32, "1.5 eV": 26, "2 eV": 19, "3 eV": 10, "5 eV": 4.8}, "plasmonic_quality_−ε1/ε2_at_633_nm": 0.78, "colour_CIELAB": {"L*": 87, "a*": -1, "b*": 7, "C*": 7}, "sunlight_absorbed_by_an_opaque_piece_percent": 26, "daylight_through_a_10_nm_film_percent": 23, "width_of_hyperbolic_range_eV": 0.0, "absorption_of_a_small_sphere_in_water_um2_per_um3": {"400 to 700 nm": 17, "700 to 1350 nm": 3.0}, "mean_interband_ε2_from_800_to_2500_nm": 48}, "structure": {"cell": {"a": 8.104, "b": 8.01, "c": 3.96}, "sites": [["Pt", "2a", 0, 0, 0], ["Pt", "4e", 0.25, 0.25, 0], ["Pt", "4h", 0.2411, 0, 0.5], ["Au", "2b", 0.5, 0, 0], ["Au", "4j", 0, 0.2531, 0.5]], "relaxed_in": "r²SCAN", "starting_structure": "a guess, made by putting other elements into a known structure and scaling its cell"}, "ground_state": {"method": "r²SCAN", "program": "dft", "energy_above_hull_meV_per_atom": 67, "magnetic_order": "none"}, "notes_on_the_results": {"notes": ["The free electrons' plasma energy is 5.74 eV (5.6 along a, 5.8 along b and 5.9 along c). The mean ε₁ first rises through zero at 5.51 eV, but with an ε₂ of 4.4 that is too damped to count as a plasmon. With such a loss a zero counts only if its width is under a fifth of its energy, and this one's width is more than that energy. The mean ε has no plasmon up to 24 eV.", "The mean ε₂ of the transitions between bands is already over 1 at 0.3 eV, the lowest energy that is looked at, so no onset is given.", "At 633 nm, depending on the polarisation, it reflects 69% along a, 73% along b and 72% along c, a contrast of 3 points by the unrounded values.", "Between 0.5 and 5 eV, a small sphere of it in water absorbs with its most prominent peak at 4.89 eV, where its cross-section for each volume is 87 μm² per μm³ and ε is −1.3 + 5.0i. The sphere's plasmon needs ε₁ near −3.5 and a small ε₂."]}, "run_times": {"this_property": ["r²SCAN single point with independent-particle optics (8 atoms, 448 k-points, 112-point k-mesh for the optics, 140 bands, k·p interpolation between the k-points): 1.8 min on 4 vCPUs (AMD EPYC)."]}}